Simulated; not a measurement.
{"property": "formation energy of a vacancy, by several methods", "host": "NaCl", "host_structure": "rock-salt", "defect": "neutral vacancy of Cl", "charge": 0, "unpaired_electrons": 1, "definition": "The energy to take one atom of Cl out of the crystal and into half a free Cl₂ molecule, which each method calculates in a box of 11 Å at Γ, with no empirical correction. The vacancy was relaxed from one slightly shaken start, and no other form or spin was sought. The neutral state needn't be the stable one.", "in_every_method": "The structures are r²SCAN's, in fixed supercells on the host's r²SCAN lattice, and the other methods' values are at those. A method shares the doubts of those that it builds on. There is no zero-point, thermal or spin–orbit term, and the two functionals have no added dispersion term. The number of unpaired electrons is held.", "check_against_measurements": "The measured energies are few and unsure, and were converted to these references. Those of O vacancies are in MgO, SrO, BaO, Cu₂O and ThO₂, where ThO₂'s is of an ionised vacancy, and the methods agree far better with each other than with MgO's, BaO's and ThO₂'s. Those of F centres are in CsCl, CsBr and CsI.", "methods": [{"method": "r²SCAN", "program": "dft", "how": "Plane-wave PAW DFT at 520 eV, in 216 sites. The structures were relaxed with Γ alone, and the value is from single points with one mean-value k-point.", "known_error": "It missed 5 measured O vacancies by 0.98 eV on average (at worst 1.89 too low), and 3 F centres by 0.27.", "formation_energy_eV": 4.97}, {"method": "HSE06", "program": "dft", "how": "r²SCAN's value, plus the change from r²SCAN to HSE06 in self-consistent single points, in 64 sites at 520 eV with one mean-value k-point.", "known_error": "It missed 5 measured O vacancies by 1.25 eV on average (at worst 2.31 too low), and 3 F centres by 0.53.", "formation_energy_eV": 4.67}, {"method": "RPA+ on r²SCAN's orbitals", "program": "dft", "how": "r²SCAN's value, plus the change from r²SCAN to exact exchange with random-phase correlation and a local short-range correction, evaluated once on r²SCAN's orbitals. That is for the whole cell of 64 sites at 500 eV, without the cores' correlation, at the one k-point (½, ½, 0).", "known_error": "It missed 5 measured O vacancies by 0.90 eV on average (at worst 1.82 too low), and 3 F centres by 0.13.", "formation_energy_eV": 5.06, "each_run_with_its_scf": ["9.9 minutes on 32 vCPUs, with 15 GiB", "12.5 minutes on 32 vCPUs, with 18 GiB", "0.3 minutes on 32 vCPUs, with 3 GiB"]}, {"method": "RPA+ on HSE06's orbitals", "program": "dft", "how": "HSE06's value, plus the change from HSE06 to exact exchange with random-phase correlation and a local short-range correction, evaluated once on HSE06's orbitals. That is for the whole cell of 64 sites at 500 eV, without the cores' correlation, at the one k-point (½, ½, 0).", "known_error": "It missed 5 measured O vacancies by 0.86 eV on average (at worst 1.76 too low), and 3 F centres by 0.12.", "formation_energy_eV": 5.08, "each_run_with_its_scf": ["31.1 minutes on 32 vCPUs, with 17 GiB", "17.5 minutes on 32 vCPUs, with 22 GiB", "0.4 minutes on 32 vCPUs, with 3 GiB"]}, {"method": "CCSD(T) embedded in RPA+", "program": "dft", "how": "The value in RPA+ on HSE06's orbitals, plus the change when coupled cluster with singles, doubles and perturbative triples replaces it for 56 electrons on and around 1 Cl and 6 Na in the perfect crystal, and for the same region with its defect, in the same cell and at the same k-point. It keeps about 8 to 11 virtual natural orbitals for each occupied one, with an MP2 correction for more. The rest of the crystal stays in RPA+. The molecule is wholly in CCSD(T).", "known_error": "It missed 5 measured O vacancies by 0.84 eV on average (at worst 1.71 too low), and 3 F centres by 0.05. More virtual orbitals raised MgO's by 0.03 eV, but a Schottky pair's in NaCl by 0.27. No larger region was tried, and it could move a value by tenths of an eV.", "doubts": ["Some of these results are doubtful; see the notes after them."], "formation_energy_eV": 5.01, "each_run_with_its_scf_and_rpa": ["91.8 minutes on 32 vCPUs, with 40 GiB", "57.3 minutes on 32 vCPUs, with 37 GiB", "0.4 minutes on 32 vCPUs, with 3 GiB", "2.0 minutes on 32 vCPUs, with 6 GiB"], "notes_on_the_results": {"doubts": ["In sodium's salts so few virtual orbitals probably leave it 0.1 to 0.3 eV too low."]}}], "warnings_in_those_runs": {"correlation_precision": "With these settings, the correlated method runs partly below double precision."}, "structures": {"about": "r²SCAN's places in the smaller cell, in Å, of the atoms near the change, in the perfect crystal and then with each defect. A star marks CCSD(T)'s region.", "unit_cell_ang": [[5.608, 0.0, 0.0], [0.0, 5.608, 0.0], [0.0, 0.0, 5.608]], "supercell_ang": [[11.215, 0.0, 0.0], [0.0, 11.215, 0.0], [0.0, 0.0, 11.215]], "atoms": ["Cl* 0.00 0.00 0.00 → absent", "Na* -2.80 0.00 0.00 → -2.79 0.00 0.00", "Na* 0.00 -2.80 0.00 → 0.00 -2.79 0.00", "Na* 0.00 0.00 2.80 → 0.00 0.00 2.79", "Na* 0.00 0.00 -2.80 → 0.00 0.00 -2.79", "Na* 0.00 2.80 0.00 → 0.00 2.79 0.00", "Na* 2.80 0.00 0.00 → 2.79 0.00 0.00"]}, "run_times": ["r²SCAN relaxation of the crystal, in the DFT code (8 atoms): 16 s on 16 vCPUs (AMD EPYC).", "r²SCAN relaxation, in the DFT code, 3 runs (2 to 215 atoms): 9 to 58 s each on 16 vCPUs (AMD EPYC).", "r²SCAN single point, in the DFT code, 5 runs (2 to 216 atoms): 7 to 102 s each on 16 vCPUs (AMD EPYC, Intel Xeon).", "HSE06 single point, in the DFT code, 3 runs (2 to 64 atoms): 8 to 83 s each on 16 vCPUs (AMD EPYC).", "RPA+ single point, in the DFT code, 4 runs (2 to 64 atoms): 18 to 1,867 s each on 32 vCPUs (Intel Xeon).", "RPA+ single point on r²SCAN's orbitals, in the DFT code (63 atoms): 749 s on 32 vCPUs (AMD EPYC).", "RPA+ single point on HSE06's orbitals, in the DFT code (63 atoms): 1,051 s on 32 vCPUs (AMD EPYC).", "CCSD(T) within RPA+ single point, in the DFT code, 2 runs (2 to 64 atoms): 122 to 5,513 s each on 32 vCPUs (Intel Xeon).", "CCSD(T) within RPA+ single point on HSE06's orbitals, in the DFT code (63 atoms): 3,439 s on 32 vCPUs (AMD EPYC)."]}